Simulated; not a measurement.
{"formula": "C4H6HgN8", "space_group": "I4_1/a", "property": "band gap", "method": {"name": "HSE06, without phonons or spin–orbit coupling, but for the values that name the coupling", "program": "dft", "known_error": "In our tests on crystals other than halides to which it gave 4 to 6 eV, HSE06 missed 14 measured band gaps by 0.4 eV on average, nearly always too narrow, and 28 edges of absorption by as much, either way."}, "notes": ["The change that spin–orbit coupling makes to the gap is from HSE06 made self-consistent with it.", "Coordinates of k are in the reciprocal axes of the conventional cell."], "caution": "The crystal's structure or ground state is in some doubt; see the notes after the results.", "values": {"band_gap_eV": 5.41, "gap_type": "indirect", "valence_top_at": "zone-boundary point k = (0.5, 0.5, 0.5)", "conduction_bottom_at": "Γ", "least_direct_gap_eV": 5.49, "least_direct_gap_at": "Γ", "band_gap_with_spin_orbit_eV": 5.37, "least_direct_gap_with_spin_orbit_eV": 5.45}, "structure": {"origin_choice": 2, "cell": {"a": 11.576, "c": 12.127}, "sites": [["Hg", "4a", 0, 0.25, 0.125], ["Hg", "4b", 0, 0.25, 0.625], ["C", "16f", 0.015, 0.0126, 0.2748], ["C", "16f", 0.1019, 0.0557, 0.3536], ["N", "16f", 0.0291, 0.4282, 0.1907], ["N", "16f", 0.0318, 0.0927, 0.7268], ["N", "16f", 0.1028, -0.0016, 0.8633], ["N", "16f", 0.1046, 0.0971, 0.8139], ["H", "16f", 0.1095, 0.1491, 0.3457], ["H", "16f", 0.0772, 0.0343, 0.4379], ["H", "16f", 0.1865, 0.0177, 0.3372]], "relaxed_in": "r²SCAN+rVV10", "starting_structure": "a measured one from the Crystallography Open Database"}, "ground_state": {"method": "r²SCAN+rVV10", "program": "dft", "energy_above_hull_meV_per_atom": 317, "band_gap_eV": 4.14, "band_gap_with_spin_orbit_eV": 4.1, "magnetic_order": "none"}, "notes_on_the_results": {"notes": ["The remaining notes are on the crystal's structure and ground state.", "Its cell's c ends 8% shorter than in the measured structure from which it began, which is beyond the usual error."]}, "run_times": {"this_property": ["HSE06 single point with band energies (76 atoms, 2×2×2 k-mesh, bands at 1 k-point): 24 s on 32 vCPUs (AMD EPYC).", "HSE06 single point (76 atoms, 4 k-points): 18 s on 16 vCPUs (AMD EPYC).", "HSE06+SOC single point (76 atoms, 4 k-points): 85 s on 32 vCPUs (AMD EPYC).", "Together these used 63 vCPU-minutes."]}}